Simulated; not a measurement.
{"formula": "NaCrF6", "space_group": "Pnma", "property": "surface energy and band edges", "of": {"face": "(1 0 2)", "termination": "Na (out of NaF), with half a plane of F at 0.49 Å, half a plane of F at 0.79 Å, F at 1.09 Å, F (out of NaF) at 1.18 Å and 4 F at 1.49 Å beneath it as cut"}, "method": {"name": "r²SCAN+U (U = 1 eV on Cr) on a slab", "program": "dft"}, "notes": ["The cut isn't flat, but goes round some atoms.", "The cut breaks 11.8 Na–F (2.30 to 2.46 Å) bonds per nm², for the two new faces together.", "In the slab, the orbitals that have a U started from the crystal's own filling. The free atoms were slightly shaken. The outer ions' other fillings weren't searched, and one may lie lower.", "The slab is bare and stoichiometric. A learned potential (PET-OMat) chose its cut and starting positions, from which r²SCAN+U relaxed it.", "The remaining notes are on the crystal's structure and ground state.", "In our tests on five chlorides and bromides, the gap in r²SCAN with a U was up to 1.5 eV too narrow. We have tested no fluoride, whose gap may be several eV too narrow.", "r²SCAN+U can choose the wrong magnetic order, or give one to a crystal that really has none."], "caution": "The crystal's structure or ground state is in some doubt; see the notes after the results.", "values": {"surface_energy_J_per_m2": null, "ionisation_energy_eV": null, "electron_affinity_eV": null}, "structure": {"cell": {"a": 9.417, "b": 5.836, "c": 7.603}, "sites": [["Na", "4c", 0.0028, 0.25, 0.1651], ["Cr", "4c", 0.23, 0.25, 0.6169], ["F", "4c", 0.1653, 0.25, 0.4003], ["F", "4c", 0.305, 0.25, 0.8217], ["F", "8d", 0.1072, 0.0339, 0.6749], ["F", "8d", 0.1419, 0.5365, 0.0494]], "relaxed_in": "r²SCAN+U (U = 1 eV on Cr)", "starting_structure": "a calculated one from the Materials Project", "slab": {"atoms": 96, "thickness_A": 10.6, "surface_cell": {"a": 5.84, "b": 20.31, "gamma": 90.0}}}, "ground_state": {"method": "r²SCAN+U", "program": "dft", "energy_above_hull_meV_per_atom": 0, "magnetic_order": "ferromagnetic", "kind_of_order_is_decided_in_this_method": false}, "notes_on_the_results": {"notes": ["The slab, or the cell that it's set against, may not have kept the crystal's state of spins and orbitals, since the slab has under a quarter of that cell's gap. More than 3.5 Å below the face, neighbouring atoms move 0.7 Å against each other as the slab relaxes, so it may no longer be a piece of this crystal. So its figures are unreliable, and none is given as a value.", "The remaining notes are on the crystal's structure and ground state.", "The magnetic order is undecided, since the lowest states are too close to rank with confidence.", "The gap depends on the order: in r²SCAN+U and on the same k-points, another state, with opposed spins and no net moment, has a gap that is 0.13 eV wider."], "on_the_method": {"known_error": "None applies, since it gives no value."}}, "run_times": {"this_property": ["The learned potential PET-OMat, first guess at the structure, which DFT may not use (32 atoms): 13 s on 4 vCPUs (AMD EPYC).", "The learned potential PET-OMat, screening and relaxations of candidate slabs, 4 runs: from 4.9 min (at most 96 atoms, 1 face) to 12 min (at most 96 atoms, 10 faces) on 16 vCPUs (AMD EPYC), summing to 28 min.", "r²SCAN+U relaxation in a fixed cell, 12 runs (spin-polarised): from 1.7 min (32 atoms, 75 k-points, 5 steps) to 37 min (96 atoms, 8 k-points, cell with vacuum, 15 steps) on 16 vCPUs (AMD EPYC), summing to 97 min.", "r²SCAN+U single point, 15 runs (spin-polarised): from 17 s (32 atoms, 90 k-points) to 14 min (96 atoms, 30 k-points, cell with vacuum) on 16 vCPUs, summing to 34 min.", "r²SCAN+U single point with band energies, 4 runs (spin-polarised): from 12 s (32 atoms, 54 k-points, bands at 1 k-point) to 6.8 min (96 atoms, 15 k-points, bands at 22 k-points, cell with vacuum) on 16 vCPUs (AMD EPYC), summing to 18 min.", "r²SCAN+U single point with band energies (32 atoms, 24 k-points, bands at 1 k-point, spin-polarised): 62 s on 4 vCPUs (Intel Xeon).", "HSE06 single point with band energies (32 atoms, 24 k-points, bands at 3 k-points, spin-polarised): 59 s on 16 vCPUs (AMD EPYC).", "HSE06 single point, with its SCF unconverged, 3 runs (64 atoms, 6 k-points, spin-polarised, cell with vacuum): 9.9 to 14 min each on 16 vCPUs (AMD EPYC), summing to 34 min.", "HSE06 single point, unfinished, 3 runs (64 atoms, 6 k-points, spin-polarised, cell with vacuum): 6.7 h each on 16 vCPUs (AMD EPYC), summing to 20 h.", "Together these used 376 vCPU-hours.", "These runs were for 5 cuts of its faces together."]}}